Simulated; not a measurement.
{"material": "amorphous Ti₉₂Hf₈ oxide", "nominal_atomic_percent": {"Hf": 2.67, "O": 66.67, "Ti": 30.67}, "how_its_cells_were_made": "The learned potential PET-MAD-S 1.6 cooled 6 melts of about 100 atoms (starting temperature 2800 to 3200 K) at 61 to 71 K/ps, with its pressure corrected to DFT's, to 45% of their starting temperature, and then to 300 K in a few ps. VASP, in r²SCAN+rVV10 without spin, then relaxed each glass's atoms and volume at 0 K. Springs kept the hot anions from pairing. So fast a quench leaves more disorder than a real glass has, and the composition may really crystallise or unmix.", "cell": "Number 6 of 6. One cell's values scatter about the glass's.", "atoms_in_the_cell": {"Hf": 3, "O": 66, "Ti": 30}, "structure": {"method": "A learned potential's quench, last relaxed in r²SCAN+rVV10 by our DFT code.", "cubic_cell_side_angstrom": 10.365, "positions_angstrom": {"Hf": [[2.76, 7.57, 9.21], [6.41, 3.71, 4.78], [0.74, 5.93, 2.12]], "O": [[6.73, 4.45, 2.81], [7.27, 8.92, 4.91], [3.15, 5.25, 8.67], [8.74, 4.41, 10.11], [0.87, 9.41, 1.74], [5.28, 8.8, 6.22], [4.46, 2.5, 8.16], [5.73, 1.89, 1.4], [2.03, 1.19, 8.18], [8.38, 8.38, 2.62], [8.29, 6.07, 8.34], [5.4, 10.34, 4.05], [2.9, 7.2, 7.12], [8.71, 2.5, 1.34], [9.39, 6.57, 1.15], [6.3, 4.17, 0.46], [0.27, 1.33, 6.07], [9.44, 2.82, 8.3], [1.24, 3.62, 9.1], [8.01, 2.67, 4.23], [1.71, 9.17, 9.66], [2.13, 6.26, 0.51], [4.8, 7.4, 9.67], [4.28, 0.81, 9.91], [9.26, 4.7, 2.64], [8.01, 0.29, 6.69], [2.69, 5.35, 5.41], [4.68, 3.05, 3.62], [3.42, 0.65, 2.52], [5.29, 5.52, 4.79], [2.31, 9.69, 4.34], [7.85, 6.55, 4.88], [6.25, 9.68, 1.26], [3.82, 0.44, 6.13], [0.29, 1.57, 3.1], [1.39, 9.28, 6.69], [5.91, 0.05, 7.85], [0.42, 1.4, 0.06], [5.72, 7.75, 3.0], [7.21, 8.7, 9.1], [7.77, 0.57, 2.92], [9.95, 9.68, 4.67], [9.67, 8.15, 9.66], [2.21, 7.25, 2.92], [0.02, 3.83, 4.6], [10.32, 5.65, 6.6], [2.19, 4.74, 3.15], [1.02, 6.55, 8.56], [7.07, 1.46, 9.64], [9.27, 8.16, 6.61], [8.65, 10.04, 0.44], [10.22, 6.69, 4.02], [7.91, 4.34, 6.14], [4.44, 5.72, 2.05], [3.86, 7.64, 4.8], [1.74, 3.62, 6.67], [6.56, 3.69, 8.42], [9.71, 0.03, 8.45], [5.76, 1.93, 5.57], [2.41, 2.04, 4.59], [6.95, 6.77, 0.82], [6.09, 6.8, 7.14], [0.86, 4.11, 1.06], [3.89, 3.51, 0.42], [3.81, 8.75, 1.27], [3.77, 9.16, 8.13]], "Ti": [[3.14, 8.87, 6.13], [9.67, 7.1, 8.08], [3.78, 0.82, 8.04], [4.59, 0.26, 1.19], [2.0, 5.52, 7.26], [10.04, 9.87, 6.69], [8.15, 4.24, 8.08], [6.29, 0.11, 5.98], [9.32, 2.85, 3.12], [3.54, 6.11, 3.91], [7.92, 5.08, 1.27], [5.61, 8.29, 8.17], [7.54, 1.04, 1.23], [2.44, 4.5, 10.24], [7.74, 0.08, 8.62], [0.93, 0.64, 4.45], [2.4, 9.07, 2.53], [9.01, 8.07, 4.35], [5.51, 2.7, 9.64], [9.31, 5.32, 5.18], [8.35, 8.06, 0.6], [10.13, 3.1, 10.26], [6.02, 7.19, 5.39], [5.18, 3.87, 1.9], [6.75, 9.38, 3.14], [1.84, 3.79, 4.71], [0.26, 9.96, 10.28], [4.17, 1.34, 4.35], [5.16, 7.27, 1.34], [0.81, 2.36, 7.61]]}}, "density": {"method": "The volume that VASP's r²SCAN+rVV10 gave after the learned potential's quench.", "known_error": "It was 4% from the measured density (root mean square) in 45 oxide glasses and dense films.", "g_per_cm3": 4.51}, "thermal_conductivity": {"method": "Calculated by the harmonic theory of Allen and Feldman, in r²SCAN+rVV10 without spin, by our plane-wave PAW DFT code. That relaxed the cell's atoms again at its volume, to 0.003 eV/Å, and found its force constants by perturbation theory, at 500 eV and Γ. They were interpolated to 4×4×4 wavevectors, with the long-ranged forces of the Born charges. A mode's diffusivity sums its couplings to the others by the heat flux, and we gave that sum's delta function a Gaussian's standard deviation of 1.2 meV, which is four spacings of the lower half of the modes. The modes have Bose–Einstein statistics, and the structure is frozen at every temperature. Anharmonicity, the long free paths of sound waves, any electrons' heat and a film's interfaces are left out.", "known_error": "It usually reads low, and it failed its check on films. For about 55 bulk oxide glasses at room temperature, it gave a median 0.8 of the measured value, and 0.65 to 1.1 for eight in ten. About a quarter of those were measured as diffusivities, which we multiplied by our own heat capacities. For 19 oxide and nitride films the median was 0.8 too, but that range was 0.5 to 1.6, and it predicted the changes between one laboratory's films no better than assuming none. In–Zn and In–Ga–Zn oxides read 0.45 to 0.75, and no oxide of Hf or Zr could be checked. Other temperatures are nearly unchecked, and the cold values can be much lower still, as Si₃N₄'s was at 100 K.", "at_300_k_w_per_m_k": 1.15, "along_x_y_and_z_at_300_k_w_per_m_k": [1.08, 1.2, 1.18], "by_temperature_w_per_m_k": {"100 K": 0.505, "150 K": 0.751, "200 K": 0.931, "250 K": 1.06, "300 K": 1.15, "400 K": 1.27, "500 K": 1.34, "600 K": 1.38}}, "dielectric_response": {"method": "Perturbation theory in r²SCAN+rVV10 by our DFT code, on a shifted 2×2×2 mesh, with the ions' part from the harmonic modes at Γ. One soft mode can dominate that part in a cell.", "known_error": "These weren't themselves checked against measurements. In 356 oxide cells both constants were a median 2% above those of a method in VASP, whose static constant erred by about 25% against measured oxides. That one was 1.6 to 1.8 times too high for five of nine films with much La or Zr, and only 0.4 to 0.6 of the four highest measured constants, those of Nb₂O₅, SrTa₂O₆, LaLuO₃ and a bismuth borate.", "electronic_dielectric_constant": 5.58, "static_dielectric_constant": 28.0, "mean_born_charges_e": {"Hf": 5.66, "O": -2.63, "Ti": 5.21}}, "run_times": ["r²SCAN+rVV10 relaxation, perturbation theory with a field and Allen–Feldman sums in our DFT code (99 atoms): 550 s on 16 vCPUs (AMD EPYC)."]}